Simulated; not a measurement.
{"property": "capture of carriers at a defect's level", "host": "monoclinic ZrO₂", "formula": "ZrO2", "space_group": "P2_1/c", "defect": "an interstitial Zr", "symbol": "Zr_i", "level": "(+2/+1)", "series": ["Capture at the levels of Zr_i in monoclinic ZrO₂", "Capture at the (+2/+1) level of Zr_i in monoclinic ZrO₂, alone and with a neighbouring defect", "Capture at the (+2/+1) level of interstitials in monoclinic ZrO₂", "Capture at the (+2/+1) level of interstitial Zr, in several hosts"], "method": "Every value is calculated by DFT, and not measured, in our plane-wave PAW DFT code. Each is under its method's name: the screened hybrid HSE06; DD-r²SCAN, which is r²SCAN with a share of 1/ε∞ = 0.206 of unscreened exact exchange; the middle-range hybrid HISS; or plain r²SCAN, whose gap is too narrow. The cell has 144 sites, on r²SCAN's lattice, with one mean-value k-point and smooth cutoffs centred on 510 eV (HSE06 and HISS) and 540 eV (DD-r²SCAN and r²SCAN). Each charge's start came from a search of many sites, shapes and spins in r²SCAN and HSE06. HSE06 relaxed those starts. To find two states that a downhill path joins, one charge's structure is then given the other charge and relaxed. Each method relaxed both states at those spins, and followed each along the line through the minima, with closed shells kept unpolarised. Lower electronic states were searched for at both minima's structures, and not at the other points. The points take a looser SCF tolerance than the default, which moved a test's energy by under 0.2 meV. Where the carrier leaves its orbital on the defect, the difference of the two curves is extended as a straight line. Levels have Kumagai and Oba's correction (Phys. Rev. B 89, 195205), and count from that method's own band edges. The ions beyond the cell are added, as a second vibration that a point charge displaces, to the relaxation energies, Huang–Rhys factors, light, barriers and cross-sections. Cross-sections follow Alkauskas, Yan and Van de Walle (Phys. Rev. B 90, 075202), on each method's anharmonic curves. All take HSE06's electron–phonon coupling with the bands within 26 meV of the edge, uncorrected for the cell's charge, and a point charge's Sommerfeld factor at HSE06's harmonic mean mass. That analysis is by our own code. There is no spin–orbit coupling, dispersion term, vibrational entropy or narrowing of the gap by vibrations.", "lab_check": {"result": "This kind missed most of the marks that were set before it was compared with measurements. Only its levels passed. The figures are HSE06's, mostly for Si, Ge and GaN, and no gate oxide or silicon nitride was checked.", "levels": "Passed in HSE06 and DD-r²SCAN, and missed in the other two. 55 of 57 were found, and missed by 0.13 eV on average (10% of the gap), and by up to 0.67. DD-r²SCAN's missed by 0.13, HISS's by 0.18 and r²SCAN's by 0.28. Differences within a host missed by 0.14 eV, which is 90% of their mean size, though those over 0.2 eV had the right sign in 93% of pairs. The only three in oxides (Ga₂O₃ and ZnO) were all about 0.4 eV too shallow (34 to 71% of their depth). HSE06's gaps of GaN and AlN are 8% too narrow, and the other hybrids' 5 to 16% too wide. Oxides' gaps may be further off.", "relaxation_energies": "Missed. 20 were too large by 0.17 eV on average (53% of the measured mean), as an offset and not a factor, and the other hybrids' were larger still. In GaN about 0.07 eV of that comes from how the measured ones are defined. Changes within a host were good to 28%, and those over 0.1 eV had the right sign in 96% of pairs. Ten phonon energies were 37% too low, largely as they leave out the ions beyond the cell.", "light": "Missed. All 16 energies were too low, by 0.45 eV on average (17%; DD-r²SCAN's missed by 12% and HISS's by 11%) and by up to 1.3 in ZnO, though changes over 0.2 eV within a host all had the right sign. Ten widths in GaN were within 11% on average, but their order was unreliable.", "cross_sections": "Missed badly. 30 of 44 got a value. The 16 that release under three times their relaxation energy were off by a median factor of 10, and by up to 10⁵. The other 14 were off by a median factor of about 6,000, and by up to 10¹⁰ or more, nearly all too low, as were all 7 at attractive centres.", "barriers": "Missed. The cross-sections' own had a value for only 11, which missed by 0.02 eV on average, or as much as their size. Of the 16 classical barriers on the curves, 8 were under 0.1 eV, and the rest were 0.12 to 2.3 eV. So a high barrier or a small cross-section here doesn't show that the real capture is slow."}, "known_error": "A random sample, of 69 levels of 25 defects, was repeated in HSE06 in a cell about twice as large, at one k-point. In gaps over 2 eV the levels moved by 0.3% of the gap on average, the relaxation energies by 1.5% of their mean and the barriers by 5% of theirs. In narrower gaps those were 1.3%, 7% and 27%, the last mostly in a few cases. Cross-sections typically moved under twofold, but at worst by over 10⁵ (in Ge). By the later, fuller set of those repeats, about one in nine distances between the minima, and one in seven Huang–Rhys factors, moved by 10% or more. Searching 26 crossings in all coordinates changed their barriers by about 20% of their mean, and lowered 5 by over 0.1 eV. In a small cell, VASP's HSE06 repeated 172 sums of the two relaxation energies to 0.3% of their mean in the wider gaps, and to 0.5% in the narrower. In one more it ended in another electronic state, and was 55% higher. A barrier that rests on an extended curve is rough. Searching 47 defects again, with three times the random moves, found a state that was over 0.1 eV lower at 5 of their 154 stable charges (3%), all in oxides.", "definitions": "Q is the mass-weighted distance along the straight line from the higher charge's minimum (x = 0) to the lower's (x = 1). A charge's relaxation energy is its energy at the other's structure above its own minimum. Its phonon energy is from the cell's curvature along Q about that minimum, and its Huang–Rhys factor counts the phonons in its relaxation. A barrier on the curves is the least classical energy at which the two states meet, with the carrier at its band's edge. Tunnelling or a crossing off the line can make a real activation energy far lower, and a repulsive centre's field adds to it. Marcus's is (released − λ)²/4λ, for the mean relaxation energy λ, where the two are within twofold. A capture is inverted if it releases more than the final charge's relaxation energy. Light's energies are vertical ones, between the level and that band's edge. They're given where they lie in the gap and both charges keep the carrier on the defect, and don't show that it glows. A width is at half height, for a Gaussian. It takes one vibration along the line for all those in the cell, and so is narrower than they would give wherever soft and stiff ones both take part. A cross-section is for direct capture by many phonons alone, into one final structure, and is the coefficient over √(3kT/m), with the density-of-states mass. It leaves out capture through excited or hydrogen-like states, other vibrations, Auger capture and light, so a real one can be far larger. The carrier is taken to be in its band, though many oxides trap holes by themselves. A host's atom between the sites, with an empty site beside it, has sometimes just swung aside by about 1 Å, with its bonds whole. A small v is a vacancy.", "notes_with_values_in_HSE06_unless_they_name_another_method": ["In this host HSE06 traps a hole with no defect, about 0.18 eV from its band's edge. So a defect binds one only by as much as its level is deeper than that.", "Some of these results are doubtful; see the notes after them."], "band_gap_eV": {"HSE06": 5.29, "DD-r²SCAN": 6.01, "HISS": 6.14, "r²SCAN": 4.15}, "level_above_valence_band_eV": {"HSE06": 4.02, "DD-r²SCAN": 4.38, "HISS": 4.68, "r²SCAN": 3.22}, "distance_between_the_minima_u½Å": {"HSE06": 1.82, "DD-r²SCAN": 1.9, "HISS": 1.83, "r²SCAN": 1.97}, "longest_move_of_an_atom_Å": {"HSE06": 0.11, "DD-r²SCAN": 0.12, "HISS": 0.12, "r²SCAN": 0.12}, "part_of_each_relaxation_energy_from_ions_beyond_the_cell_eV": 0.27, "states": [{"charge": 2, "net_spin_μB": 0, "structure_in_HSE06": "One Zr lies between the sites, with 7 O at 2.11 to 2.44 Å and 2 Zr at 2.55 to 2.84 Å.", "relaxation_energy_eV": {"HSE06": 0.73, "DD-r²SCAN": 0.77, "HISS": 0.78, "r²SCAN": 0.7}, "phonon_energy_meV": {"HSE06": 34, "DD-r²SCAN": 34, "HISS": 36, "r²SCAN": 31}, "Huang_Rhys_factor": {"HSE06": 17.0, "DD-r²SCAN": 18.0, "HISS": 17.0, "r²SCAN": 17.0}}, {"charge": 1, "net_spin_μB": 1, "structure_in_HSE06": "One Zr lies between the sites, with 7 O at 2.13 to 2.45 Å and 2 Zr at 2.57 to 2.76 Å.", "relaxation_energy_eV": {"HSE06": 0.7, "DD-r²SCAN": 0.75, "HISS": 0.77, "r²SCAN": 0.67}, "phonon_energy_meV": {"HSE06": 34, "DD-r²SCAN": 34, "HISS": 36, "r²SCAN": 30}, "Huang_Rhys_factor": {"HSE06": 16.0, "DD-r²SCAN": 17.0, "HISS": 17.0, "r²SCAN": 16.0}}], "electron_capture": {"reaction": "Zr_i(+2) + e⁻ → Zr_i(+1)", "centre": "attractive", "energy_released_eV": {"HSE06": 1.27, "DD-r²SCAN": 1.63, "HISS": 1.46, "r²SCAN": 0.93}, "barrier_rests_on_an_extended_curve_in": "r²SCAN", "barrier_on_the_curves_eV": {"r²SCAN": 0.03}, "Marcus's_barrier_eV": {"HSE06": 0.11, "DD-r²SCAN": 0.25, "HISS": 0.15, "r²SCAN": 0.02}, "emitted_light_eV": {"HSE06": 0.56, "DD-r²SCAN": 0.87, "HISS": 0.69, "r²SCAN": 0.26}, "its_width_at_0_K_eV": {"HSE06": 0.45, "DD-r²SCAN": 0.46, "HISS": 0.47}, "absorbed_light_that_frees_the_carrier_eV": {"HSE06": 2.0, "DD-r²SCAN": 2.39, "HISS": 2.24, "r²SCAN": 1.64}, "doubts_on_the_cross_section": "A value over 1.4e-14 cm² passes what s-wave scattering allows at 300 K, so it only shows that the capture is very fast.", "direct_multiphonon_cross_section_at_300_K_cm²": {"HSE06": 5.9e-14, "DD-r²SCAN": 2.9e-15, "HISS": 2.3e-14, "r²SCAN": 5.5e-13}, "its_range_among_the_hybrids_in_decades": 1.3, "in_HSE06": {"coupling_eV_per_u½Å": 0.053, "coupling_taken_at": "Zr_i(+1)", "Sommerfeld_factor_at_300_K": 19.0, "coefficient_at_300_K_cm³_per_s": 3.9e-07, "cross_section_cm²": {"150 K": 7.4e-14, "450 K": 6.2e-14}, "its_activation_energy_near_300_K_eV": 0.0}}, "hole_capture": {"reaction": "Zr_i(+1) + h⁺ → Zr_i(+2)", "centre": "repulsive", "energy_released_eV": {"HSE06": 4.02, "DD-r²SCAN": 4.38, "HISS": 4.68, "r²SCAN": 3.22}, "barrier_rests_on_an_extended_curve_in": "HSE06, DD-r²SCAN, HISS and r²SCAN", "barrier_on_the_curves_eV": {"HSE06": "over 2.5", "DD-r²SCAN": "over 2.5", "HISS": "over 2.5", "r²SCAN": "over 2.5"}, "Marcus's_barrier_eV": {"HSE06": "over 2.5", "DD-r²SCAN": "over 2.5", "HISS": "over 2.5", "r²SCAN": 2.32}, "emitted_light_eV": {"HSE06": 3.29, "DD-r²SCAN": 3.62, "HISS": 3.9, "r²SCAN": 2.51}, "its_width_at_0_K_eV": {"HSE06": 0.47, "DD-r²SCAN": 0.47, "HISS": 0.48, "r²SCAN": 0.45}, "absorbed_light_that_frees_the_carrier_eV": {"HSE06": 4.73, "DD-r²SCAN": 5.14, "HISS": 5.45, "r²SCAN": 3.89}, "doubts_on_the_cross_section": "In HSE06 the capture releases over three times its relaxation energy, where one vibration gives far too little, and other routes usually take over.", "direct_multiphonon_cross_section_at_300_K_cm²": {"HSE06": "under 1e-24", "DD-r²SCAN": "under 1e-24", "HISS": "under 1e-24", "r²SCAN": "under 1e-24"}, "in_HSE06": {"coupling_eV_per_u½Å": 0.0054, "coupling_taken_at": "Zr_i(+2)", "Sommerfeld_factor_at_300_K": 0.0033}}, "agreement_between_methods": {"the_level_lies": {"in the gap's upper half": "HSE06, DD-r²SCAN, HISS and r²SCAN"}, "the_lower_barrier_on_the_curves_is": {"the electron's": "HSE06, DD-r²SCAN, HISS and r²SCAN"}, "the_electron's_capture_is": {"inverted": "HSE06, DD-r²SCAN, HISS and r²SCAN"}, "the_hole's_capture_is": {"inverted": "HSE06, DD-r²SCAN, HISS and r²SCAN"}, "range_of_λ_among_the_hybrids_as_percent_of_its_mean": 8}, "atoms_in_HSE06": {"orbital_that_takes_the_carrier": "By Löwdin's projections at x = 0.5 and one k-point, which can make like atoms differ, it has 35% on Zr1 (mostly d), 27% on Zr3 (mostly d) and 9% on Zr2 (mostly d), and 2% on the half of the atoms that is furthest from the defect.", "bonds_and_near_distances_that_change_most_Å_from_+2_to_+1": ["O5–Zr1 2.178 → 2.269", "Zr4–O6 2.799 → 2.718", "O9–Zr3 2.070 → 2.147", "Zr3–Zr1 2.841 → 2.764", "Zr5–O8 2.201 → 2.126", "O3–Zr1 2.130 → 2.191"], "columns": "atom | place at x = 0, in Å from the defect's middle | move to x = 1, in Å | moments at x = 0 and 1, in μB | Bader charges likewise", "nearest_atoms": ["Zr1 | 0.00 0.00 0.00 | -0.04 -0.03 -0.08 | 0.00 0.34 | 2.00 1.77", "O1 | 1.18 -1.66 -0.54 | -0.02 -0.08 -0.06 | 0.00 0.03 | -1.37 -1.38", "O2 | 0.69 1.23 -1.59 | -0.01 0.02 -0.03 | 0.00 0.01 | -1.37 -1.37", "O3 | 0.15 1.83 1.09 | 0.02 0.00 -0.03 | 0.00 0.01 | -1.35 -1.36", "O4 | -1.71 -1.22 0.52 | -0.03 -0.03 0.00 | 0.00 0.01 | -1.40 -1.40", "O5 | 0.62 -0.67 1.98 | -0.04 -0.04 0.02 | 0.00 0.01 | -1.37 -1.38", "O6 | -1.09 -0.98 -1.90 | -0.03 -0.04 -0.04 | 0.00 0.00 | -1.41 -1.41", "O7 | -2.06 1.30 0.19 | -0.01 0.01 0.02 | 0.00 0.01 | -1.40 -1.40", "Zr2 | -1.30 0.38 2.16 | 0.02 -0.01 -0.03 | 0.00 0.06 | 2.38 2.35", "Zr3 | 2.47 -0.06 -1.40 | -0.04 0.02 0.07 | 0.00 0.31 | 2.60 2.41", "O8 | 2.93 1.39 0.15 | 0.09 0.07 0.01 | 0.00 0.02 | -1.40 -1.40", "O9 | 3.93 -1.23 -2.29 | 0.00 -0.01 0.01 | 0.00 0.01 | -1.38 -1.39", "Zr4 | -2.50 -2.30 -3.92 | 0.01 0.01 0.01 | 0.00 0.00 | 2.74 2.73", "Zr5 | 4.54 2.55 -0.81 | 0.01 0.01 -0.01 | 0.00 0.01 | 2.74 2.73"]}, "curves_in_HSE06": {"columns": "x | Q in u½Å | the cell's energy in eV above its own minimum, of Zr_i(+2) | of Zr_i(+1). Brackets mark a point that the curve leaves out, as one charge's electrons are changing their state there or before it, and a dash one that wasn't obtained.", "points": ["-2.35 | -4.27 | 2.604 | –", "-1.73 | -3.15 | 1.402 | –", "-1.14 | -2.07 | 0.602 | (1.615)", "-0.55 | -1.00 | 0.141 | 0.996", "0.00 | 0.00 | 0.000 | 0.434", "0.25 | 0.45 | 0.029 | 0.247", "0.50 | 0.91 | 0.115 | 0.111", "0.75 | 1.36 | 0.258 | 0.028", "1.00 | 1.82 | 0.458 | 0.000", "1.56 | 2.84 | 1.111 | 0.143", "2.15 | 3.91 | 2.092 | 0.602", "2.75 | 5.00 | (3.343) | 1.399", "3.39 | 6.16 | – | 2.592"]}, "host_crystal": {"primitive_cell_Å": ["5.1534 0.0000 -0.0098", "0.0000 5.2249 0.0000", "-0.8617 0.0000 5.2606"], "supercell_matrix": [[-1, -2, -1], [1, -2, 1], [-2, 1, 1]], "nearest_image_Å": 12.5, "means_over_directions_in_r²SCAN": {"optical_permittivity": 4.86, "static_permittivity": 20.1, "mean_longitudinal_optical_phonon_meV": 87}, "masses_of_one_band_and_valley_in_HSE06": {"electron": {"density_of_states": 3.1, "harmonic_mean": 1.4}, "hole": {"density_of_states": 3.3, "harmonic_mean": 2.6}}}, "notes_on_the_results": {"notes_with_values_in_HSE06_unless_they_name_another_method": ["At the other charge's structure Zr_i(+2) has a lower electronic state than the one whose values are given: by 0.07 eV in HSE06 (net spin 0 μB), 0.16 eV in DD-r²SCAN (net spin 0 μB), 0.14 eV in HISS (net spin 0 μB) and 0.06 eV in r²SCAN (net spin 0 μB)."]}, "run_times": ["HSE06 relaxation and search for lower electronic states in our DFT code, 3 runs (145 atoms): 33 to 36 s each on one H100.", "HSE06 in our DFT code: both charges' relaxations, the points of both curves, and the searches for lower electronic states (145 atoms): 206 s on one H100.", "HSE06 relaxation of the perfect supercell, and band edges in the primitive cell, in our DFT code (144 atoms): 16 s on one H200.", "HSE06 electron–phonon couplings with the band edges in our DFT code (145 atoms): 131 s on one H100.", "DD-r²SCAN in our DFT code: both charges' relaxations, the points of both curves, and the searches for lower electronic states (145 atoms): 281 s on one H100.", "DD-r²SCAN relaxation of the perfect supercell, and band edges in the primitive cell, in our DFT code (144 atoms): 24 s on one H200.", "HISS in our DFT code: both charges' relaxations, the points of both curves, and the searches for lower electronic states (145 atoms): 291 s on one H100.", "HISS relaxation of the perfect supercell, and band edges in the primitive cell, in our DFT code (144 atoms): 33 s on one H200.", "r²SCAN in our DFT code: both charges' relaxations, the points of both curves, and the searches for lower electronic states (145 atoms): 1,008 s on 32 vCPUs (AMD EPYC 9755).", "r²SCAN relaxation of the perfect supercell, and band edges in the primitive cell, in our DFT code (144 atoms): 12 s on 32 vCPUs (AMD EPYC)."]}